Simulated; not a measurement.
{"material": "Pm-3m TbMg(110) on R-3c Zr₃O(10-11)", "family": "joints between two conductors", "design": {"substrate": "Zr3O", "film": "TbMg", "fit": 1}, "method": "One abrupt interface between two stoichiometric slabs in vacuum, at 0 K, with the film strained to the substrate. Indices are on the axes of each space group's standard setting. Each crystal was relaxed beforehand in r²SCAN+rVV10 in VASP. The learned potential PET-MAD ranked its faces and endings, and with D3 chose the arrangement, and but for magnetic metals and some other magnets set the film's thinning and inner displacements and each slab's far face, which DFT holds as they are. r²SCAN+rVV10 in our DFT code (PAW, 480 eV, dipole correction) relaxed up to 6 Å on each side of the interface, and the same atoms of each slab alone, for up to three pairs of endings. The values are those of the pair with the highest work of separation less the cost of its two cuts, which is the potential's less what the bare slabs gain in DFT.", "check_against_measurements": {"summary": "The works were compared with published values for 30 pairs. The 6 pairs of solid elements, whose values rest on estimated surface energies, were 0.27 J/m² off (root mean square), but the 24 of a metal on a carbide, nitride or boride, mostly measured as liquid drops and then raised by 28% (the median by which the solid metals' calculated surface energies exceed their liquids' measured surface tensions), were 1.3 J/m² too high on average, and their differences hardly beat predicting none (1.15 against 1.26 J/m²). The work functions of 41 faces, nearly all of elements, were 0.31 eV off, and 0.11 eV too low on average. Works between other compounds, and the distance, are unchecked. About a fifth of the library was added after this comparison: most of its magnets, ordered alloys and semimetals, every crystal of over 24 atoms, and those with Pr, Nd or a noble gas.", "properties": {"work of separation": {"bar": "missed, with an error in a change of 1.18 J/m², against a bar of 0.45 and 1.44 for predicting no change", "least_change_taken_as_resolved": "1.45 J/m²"}, "contact potential": {"bar": "missed, with an error in a change of 0.41 eV, against a bar of 0.30 and 0.82 for predicting no change", "least_change_taken_as_resolved": "0.45 eV"}}}, "known_limit": "Where our DFT code holds a lanthanide's 4f shell in the core, it uses pslibrary's PAW files with an added f projector. That projector was set by agreement with VASP, so a repeat in VASP isn't wholly independent.", "warnings": ["The 4f electrons of Tb are held in the core, as for a trivalent atom, by pslibrary's PAW files with an added f projector that was set by agreement with VASP.", "Nothing tests how far the two crystals would react in time, or whether this interface could be grown. Other faces, endings or oxygen contents can give very different values."], "caution": "Some of these results are doubtful; see the notes after them.", "substrate": {"formula": "Zr3O", "space_group": "R-3c", "lattice_lengths_A": [5.644, 5.644, 15.541], "face": "(10-11)", "cells_in_the_ending": 1, "outer_planes_before_relaxing": "Zr, Zr at 0.7 Å, O at 1.2 Å, Zr at 1.6 Å", "on_the_relaxed_bare_face": "each element's outermost atom lies at a depth of 0.0 Å for Zr and 0.9 Å for O", "bare_work_function_eV": 3.21}, "film": {"formula": "TbMg", "space_group": "Pm-3m", "lattice_lengths_A": [3.788, 3.788, 3.788], "face": "(110)", "cells_in_the_ending": 1, "outer_planes_before_relaxing": "TbMg, TbMg at 2.7 Å", "on_the_relaxed_bare_face": "each element's outermost atom lies at a depth of 0.0 Å for Mg and 0.3 Å for Tb", "note": "The lattice lengths are the unstrained crystal's, and the bare levels the strained film's.", "bare_work_function_eV": 3.7}, "fit": "6 cells of TbMg(110) on 4 of Zr₃O(10-11), with [1-10] along [10-1-2], in 122.6 Å² and 140 atoms; the film is strained by +1.4% and −0.7% in the plane and +0.3% along its normal", "values": {"work_of_separation_J_per_m2": 2.41, "shortest_distance_across_A": 2.37, "contact_potential_eV": 0.49}, "standard_errors": {"work_of_separation_J_per_m2": 0.01, "contact_potential_eV": 0.05, "shortest_distance_across_A": 0.06}, "definitions": {"work_of_separation_J_per_m2": "The energy to part the interface into two relaxed slabs, with the film still strained.", "shortest_distance_across_A": "The shortest distance between an atom of the substrate and one of the film.", "contact_potential_eV": "The film's work function less the substrate's, on the bare faces that join.", "standard_errors": "Rough allowances for tied endings, a field in a slab, charge in r²SCAN's bands or a semimetal's gap on the k-mesh. They aren't statistical, and leave out the method's own error."}, "search": ["the learned potential PET-MAD, with D3's dispersion, relaxed 30 placings of 3 pairs of endings, and has a work of separation of 2.37 J/m² for this one", "Zr₃O ends, before relaxing and in one cell of its face, in Zr, Zr at 0.7 Å, O at 1.2 Å, Zr at 1.6 Å", "TbMg ends, before relaxing and in one cell of its face, in TbMg, TbMg at 2.7 Å", "the potential has no spin, and was given Y in place of Tb"], "other_endings": ["in the same DFT with Zr₃O ending in Zr, O at 0.4 Å, Zr at 0.9 Å, Zr at 1.6 Å, which ranks 0.03 J/m² behind: contact potential +0.59 eV and work of separation 2.39 J/m², with a bare work function of 3.11 eV for Zr₃O and Tb–O nearest across (its joined cell's furthest atom, of Mg, moved 2.91 Å; less sure, for a rearranged joined cell)", "in the same DFT with Zr₃O ending in O, Zr at 0.4 Å, Zr at 1.2 Å, Zr at 1.9 Å, which ranks 0.22 J/m² behind: contact potential +0.01 eV and work of separation 2.34 J/m², with a bare work function of 3.69 eV for Zr₃O and Tb–O nearest across (its joined cell's furthest atom, of Tb, moved 1.46 Å; less sure, for a rearranged joined cell)", "another pair of endings ties with the first, in this ranking or in the potential's alone, so its values could have come first"], "bonding": "shortest distance across 2.37 Å (Tb–O, the film's atom first); contacts within 1.17 times their covalent radii and 0.7 Å of both atoms' shortest: Tb–O 2.4 per nm² at 2.37–2.48 Å, Mg–Zr 11.4 per nm² at 2.80–3.54 Å, Tb–Zr 4.9 per nm² at 3.11–3.62 Å", "structure": {"cell_A": [[0.0, 10.861, 0.0], [-11.287, 0.0, 0.0], [0.0, 0.0, 38.4]], "symbols": "Zr O Zr Zr Zr O Zr Zr Zr O Zr Zr Zr O Zr Zr Zr O Zr Zr Zr O Zr Zr Zr O Zr Zr Zr O Zr Zr Zr O Zr Zr Zr O Zr Zr Zr O Zr Zr Zr O Zr Zr Zr O Zr Zr Zr O Zr Zr Zr O Zr Zr Zr O Zr Zr Zr O Zr Zr Zr O Zr Zr Zr O Zr Zr Zr O Zr Zr Tb Mg Tb Mg Tb Mg Tb Mg Tb Mg Tb Mg Tb Mg Tb Mg Tb Mg Tb Mg Tb Mg Tb Mg Tb Mg Tb Mg Tb Mg Tb Mg Tb Mg Tb Mg Tb Mg Tb Mg Tb Mg Tb Mg Tb Mg Tb Mg Tb Mg Tb Mg Tb Mg Tb Mg Tb Mg Tb Mg", "substrate_atoms": 80, "positions_from_the_learned_potential_A": [[-1.05, 0.13, 7.51], [-5.67, 4.53, 7.73], [-1.7, 3.26, 8.14], [-3.7, 0.75, 8.86], [-4.64, 3.66, 9.57], [-2.79, 2.5, 10.0], [-0.98, 1.28, 10.43], [-7.56, 4.24, 11.15], [-3.78, 1.76, 11.91], [-5.64, 0.52, 12.33], [-4.7, 4.73, 12.76], [-6.55, 2.25, 13.47], [-7.51, 5.2, 14.26], [-5.66, 3.98, 14.66], [-3.8, 2.74, 15.04], [-1.93, 0.32, 15.82], [-6.56, 3.2, 16.57], [-2.83, 2.05, 16.87], [-4.51, 0.63, 17.54], [-3.82, 3.67, 17.99], [-3.87, 5.56, 7.51], [-8.49, 9.96, 7.73], [-4.52, 8.69, 8.14], [-6.52, 6.18, 8.86], [-7.46, 9.09, 9.57], [-5.61, 7.93, 10.0], [-3.8, 6.71, 10.43], [-10.39, 9.67, 11.15], [-6.6, 7.19, 11.91], [-8.47, 5.95, 12.33], [-7.5, 10.14, 12.77], [-9.36, 7.67, 13.49], [-10.3, 10.6, 14.24], [-8.45, 9.39, 14.67], [-6.61, 8.15, 15.08], [-4.74, 5.72, 15.87], [-9.38, 8.6, 16.61], [-5.56, 7.47, 17.06], [-7.39, 6.12, 17.43], [-6.71, 9.12, 18.01], [-6.69, 0.13, 7.51], [-0.03, 4.53, 7.73], [-7.34, 3.26, 8.14], [-9.35, 0.75, 8.86], [-10.29, 3.66, 9.57], [-8.43, 2.5, 10.0], [-6.62, 1.28, 10.43], [-1.92, 4.24, 11.15], [-9.42, 1.76, 11.91], [-0.0, 0.52, 12.33], [-10.32, 4.71, 12.75], [-0.88, 2.23, 13.49], [-1.85, 5.17, 14.2], [-0.0, 3.97, 14.65], [-9.41, 2.75, 15.06], [-7.51, 0.27, 15.87], [-0.96, 3.22, 16.56], [-8.38, 2.02, 17.06], [-10.24, 0.72, 17.22], [-9.53, 3.74, 17.95], [-9.51, 5.56, 7.51], [-2.85, 9.96, 7.73], [-10.16, 8.69, 8.14], [-0.88, 6.18, 8.86], [-1.82, 9.09, 9.57], [-11.25, 7.93, 10.0], [-9.45, 6.71, 10.43], [-4.74, 9.67, 11.15], [-0.96, 7.19, 11.91], [-2.82, 5.95, 12.33], [-1.87, 10.15, 12.75], [-3.71, 7.67, 13.49], [-4.69, 10.63, 14.24], [-2.82, 9.42, 14.65], [-0.95, 8.19, 15.06], [-10.41, 5.72, 15.84], [-3.77, 8.68, 16.53], [-11.28, 7.45, 17.03], [-1.9, 6.16, 17.21], [-0.94, 9.28, 17.92], [-0.26, 7.22, 30.71], [-2.15, 9.94, 30.89], [-0.27, 9.95, 28.2], [-2.14, 7.24, 28.11], [-0.26, 7.23, 25.47], [-2.14, 9.95, 25.47], [-0.3, 9.89, 22.54], [-2.2, 7.2, 22.37], [-10.89, 6.73, 19.32], [-2.76, 9.69, 20.11], [-0.26, 1.79, 30.71], [-2.15, 4.51, 30.89], [-0.27, 4.52, 28.2], [-2.14, 1.81, 28.11], [-0.26, 1.8, 25.47], [-2.14, 4.52, 25.47], [-0.32, 4.5, 22.91], [-1.99, 1.82, 22.82], [-0.45, 1.57, 19.79], [-1.87, 4.53, 20.04], [-4.03, 7.22, 30.71], [-5.91, 9.94, 30.89], [-4.03, 9.95, 28.2], [-5.91, 7.24, 28.11], [-4.03, 7.23, 25.47], [-5.91, 9.95, 25.47], [-3.97, 10.07, 23.03], [-5.66, 7.34, 22.7], [-4.42, 6.81, 19.28], [-5.7, 9.84, 20.53], [-4.03, 1.79, 30.71], [-5.91, 4.51, 30.89], [-4.03, 4.52, 28.2], [-5.91, 1.81, 28.11], [-4.03, 1.8, 25.47], [-5.91, 4.52, 25.47], [-4.09, 4.47, 22.63], [-6.2, 1.73, 22.74], [-4.14, 1.82, 20.52], [-6.36, 4.25, 19.85], [-7.79, 7.22, 30.71], [-9.67, 9.94, 30.89], [-7.79, 9.95, 28.2], [-9.67, 7.24, 28.11], [-7.79, 7.23, 25.47], [-9.67, 9.95, 25.47], [-7.91, 9.83, 22.76], [-9.85, 7.13, 22.74], [-7.83, 7.13, 20.38], [-9.64, 9.76, 19.75], [-7.79, 1.79, 30.71], [-9.67, 4.51, 30.89], [-7.79, 4.52, 28.2], [-9.67, 1.81, 28.11], [-7.79, 1.8, 25.47], [-9.67, 4.52, 25.47], [-7.65, 4.62, 22.97], [-9.63, 1.78, 22.64], [-7.65, 1.34, 19.34], [-9.5, 4.12, 20.71]], "relaxed_positions_A": [[-1.05, 0.13, 7.51], [-5.67, 4.53, 7.73], [-1.7, 3.26, 8.14], [-3.7, 0.75, 8.86], [-4.64, 3.66, 9.57], [-2.79, 2.5, 10.0], [-0.98, 1.28, 10.43], [-7.56, 4.24, 11.15], [-3.78, 1.76, 11.91], [-5.64, 0.52, 12.33], [-4.7, 4.73, 12.76], [-6.55, 2.24, 13.49], [-7.51, 5.18, 14.25], [-5.66, 3.96, 14.67], [-3.82, 2.74, 15.07], [-1.96, 0.3, 15.86], [-6.58, 3.19, 16.57], [-2.83, 2.04, 16.9], [-4.48, 0.59, 17.63], [-3.84, 3.63, 18.02], [-3.87, 5.56, 7.51], [-8.49, 9.96, 7.73], [-4.52, 8.69, 8.14], [-6.52, 6.18, 8.86], [-7.46, 9.09, 9.57], [-5.61, 7.93, 10.0], [-3.8, 6.71, 10.43], [-10.39, 9.67, 11.15], [-6.6, 7.19, 11.91], [-8.47, 5.95, 12.33], [-7.5, 10.14, 12.77], [-9.36, 7.66, 13.5], [-10.29, 10.59, 14.24], [-8.46, 9.37, 14.67], [-6.62, 8.13, 15.08], [-4.76, 5.7, 15.87], [-9.38, 8.59, 16.6], [-5.59, 7.42, 17.07], [-7.43, 6.07, 17.47], [-6.73, 9.08, 18.0], [-6.69, 0.13, 7.51], [-0.03, 4.53, 7.73], [-7.34, 3.26, 8.14], [-9.35, 0.75, 8.86], [-10.29, 3.66, 9.57], [-8.43, 2.5, 10.0], [-6.62, 1.28, 10.43], [-1.92, 4.24, 11.15], [-9.42, 1.76, 11.91], [0.0, 0.52, 12.33], [-10.32, 4.71, 12.75], [-0.88, 2.21, 13.51], [-1.85, 5.14, 14.21], [-0.0, 3.96, 14.65], [-9.41, 2.74, 15.07], [-7.51, 0.24, 15.86], [-0.94, 3.21, 16.57], [-8.39, 1.99, 17.08], [-10.26, 0.67, 17.21], [-9.57, 3.68, 17.95], [-9.51, 5.56, 7.51], [-2.85, 9.96, 7.73], [-10.16, 8.69, 8.14], [-0.88, 6.18, 8.86], [-1.82, 9.09, 9.57], [-11.25, 7.93, 10.0], [-9.45, 6.71, 10.43], [-4.74, 9.67, 11.15], [-0.96, 7.19, 11.91], [-2.82, 5.95, 12.33], [-1.87, 10.15, 12.76], [-3.7, 7.66, 13.51], [-4.69, 10.62, 14.24], [-2.83, 9.42, 14.66], [-0.96, 8.2, 15.07], [-10.41, 5.7, 15.82], [-3.79, 8.69, 16.54], [-11.29, 7.41, 17.05], [-1.92, 6.12, 17.18], [-1.0, 9.2, 17.93], [-0.26, 7.25, 30.74], [-2.14, 9.97, 30.91], [-0.26, 9.98, 28.23], [-2.14, 7.26, 28.13], [-0.26, 7.26, 25.49], [-2.14, 9.98, 25.49], [-0.31, 9.93, 22.59], [-2.18, 7.2, 22.33], [-10.84, 6.68, 19.26], [-2.82, 9.72, 20.11], [-0.26, 1.82, 30.74], [-2.14, 4.54, 30.91], [-0.26, 4.55, 28.23], [-2.14, 1.83, 28.13], [-0.26, 1.83, 25.49], [-2.14, 4.54, 25.49], [-0.29, 4.5, 22.94], [-1.99, 1.85, 22.83], [-0.52, 1.57, 19.77], [-1.87, 4.56, 20.07], [-4.02, 7.25, 30.74], [-5.9, 9.97, 30.91], [-4.02, 9.98, 28.23], [-5.9, 7.26, 28.13], [-4.02, 7.26, 25.49], [-5.9, 9.98, 25.49], [-3.97, 10.14, 23.05], [-5.62, 7.36, 22.71], [-4.48, 6.82, 19.2], [-5.73, 9.87, 20.54], [-4.02, 1.82, 30.74], [-5.9, 4.54, 30.91], [-4.02, 4.55, 28.23], [-5.9, 1.83, 28.13], [-4.02, 1.83, 25.49], [-5.9, 4.54, 25.49], [-4.08, 4.43, 22.62], [-6.26, 1.75, 22.73], [-4.17, 1.84, 20.54], [-6.39, 4.24, 19.91], [-7.78, 7.25, 30.74], [-9.66, 9.97, 30.91], [-7.79, 9.98, 28.23], [-9.66, 7.26, 28.13], [-7.78, 7.26, 25.49], [-9.66, 9.98, 25.49], [-7.9, 9.81, 22.79], [-9.88, 7.15, 22.73], [-7.8, 7.15, 20.43], [-9.69, 9.75, 19.8], [-7.78, 1.82, 30.74], [-9.66, 4.54, 30.91], [-7.79, 4.55, 28.23], [-9.66, 1.83, 28.13], [-7.78, 1.83, 25.49], [-9.66, 4.54, 25.49], [-7.65, 4.69, 23.02], [-9.61, 1.78, 22.62], [-7.68, 1.33, 19.29], [-9.49, 4.15, 20.71]], "largest_force_eV_per_A": 0.03}, "notes_on_the_results": {"warnings": ["The joined cell has rearranged, moving an atom of Tb in TbMg by 1.2 Å, and another search could end elsewhere."]}, "run_times": ["structure search with the learned potential PET-MAD and D3 (140 atoms): 310 s on 16 vCPUs (AMD EPYC).", "r²SCAN+rVV10 relaxation of a slab in our DFT code, 7 runs (60 to 140 atoms): 83 to 606 s each on 16 vCPUs (AMD EPYC, Intel Xeon).", "r²SCAN+rVV10 single point of a slab in our DFT code, 3 runs (140 atoms): 229 to 350 s each on 60 vCPUs (AMD EPYC, Intel Xeon).", "r²SCAN+rVV10 single point of a slab in our DFT code, 4 runs (60 to 80 atoms): 82 to 189 s each on 16 vCPUs (AMD EPYC, Intel Xeon)."]}